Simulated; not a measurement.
{"formula": "Mg3Bi2", "space_group": "P-3m1", "property": "relaxed structure and ground state", "method": {"name": "revPBE+D3", "program": "dft", "in_general": "The crystal is relaxed with density functional theory in a plane-wave PAW code, using revPBE+D3, with spin. That is revPBE, a GGA functional, with the D3(BJ) correction for dispersion forces. DFT starts from a learned potential's guess (PET-MAD or PET-OMat) where that lies near the starting structure, and from the starting structure too where the guess goes far. A few collinear magnetic orders are tried wherever a moment survives, and the relaxation keeps the starting symmetry unless such an order lowers it. All this is at 0 K, for perfectly ordered crystals, without zero-point energy, spin–orbit coupling or a Hubbard U."}, "values": {"volume_Å3_per_atom": 26.53, "density_g_per_cm3": 6.14, "formation_energy_eV_per_atom": -0.208, "band_gap_eV": 0.0, "magnetic_order": "none"}, "structure": {"cell": {"a": 4.592, "c": 7.263}, "sites": [["Mg", "1a", 0, 0, 0], ["Mg", "2d", "1/3", "2/3", 0.3736], ["Bi", "2d", "1/3", "2/3", 0.7828]], "relaxed_in": "revPBE+D3", "starting_structure": "a calculated one from the Materials Project", "before_relaxation": {"space_group": "P-3m1", "cell": {"a": 4.676, "c": 7.407}, "sites": [["Mg", "1a", 0, 0, 0], ["Mg", "2d", "1/3", "2/3", 0.37], ["Bi", "2d", "1/3", "2/3", 0.777]]}}, "notes_on_the_results": {"notes": ["Relaxed Mg₃Bi₂: space group P-3m1, 5 atoms in the primitive cell, 26.53 Å³ per atom, 6.14 g/cm³", "Neighbours: Mg1 has 6 Bi at 3.09 Å [octahedron, angles 84 to 96°]. Mg2 has 4 Bi (3 at 2.88 and 1 at 2.97 Å) and 3 Mg at 3.23 Å. Bi has 7 Mg (3 at 2.88, 1 at 2.97 and 3 at 3.09 Å).", "Formation energy: −0.208 eV per atom, from hcp Mg (space group P6_3/mmc) and rhombohedral Bi (space group R-3m).", "Magnetism: no moments survive from a start with parallel spins.", "Band gap (revPBE+D3): none, or under 0.05 eV, as the valence and conduction bands touch or nearly do. The density of states at the Fermi level, averaged over about 0.1 eV, is 0.03 per eV per atom."]}, "run_times": {"this_calculation": ["revPBE+D3 single point, 4 runs (5 atoms): from 3 s (320 k-points) to 4 s (75 k-points, spin-polarised) on 4 vCPUs (AMD EPYC), summing to 13 s.", "revPBE+D3 relaxation (5 atoms, 320 k-points, 6 steps): 6 s on 4 vCPUs (AMD EPYC).", "revPBE+D3 single point with band energies, 4 runs (5 atoms, 240 k-points): from 4 s (bands at 38 k-points) to 5 s (bands at 118 k-points) on 4 vCPUs (AMD EPYC), summing to 17 s.", "revPBE+D3 single point with band energies (5 atoms, 240 k-points, bands at 669 k-points): 5 s on 16 vCPUs (Intel Xeon).", "s-dftd3, D3 dispersion energies at several volumes (5 atoms): 1 s on 4 vCPUs (AMD EPYC).", "Together these used 3.8 vCPU-minutes."]}}